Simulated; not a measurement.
{"series": "Core levels after a step on α-cristobalite SiO₂(101) with 4.9 single silanols per nm²: HY replaces a surface OH with Y, releasing H₂O", "what_changes": "the molecule HY", "about": "These values are gathered from the members' own records, and the series may have further members that aren't given here. A pair of members is compared in the methods that have both. The methods disagree on it if two put it in opposite orders, each by more than any stated margin, and it's otherwise too close to tell if one is within that margin. Signs are counted likewise. A percentage is null where the mean size is within the margin. Agreement between methods doesn't show that they're right.", "quantities": [{"quantity": "O 1s binding energy from the clean face's vacuum level, in eV", "methods_and_checks": ["Plane-wave PAW DFT in VASP 6.6.1, as the difference of total energies with and without a core hole, corrected on a surface for the hole's periodic images. Each functional takes the same structure, which r²SCAN+rVV10 in our DFT code relaxed, mostly from a learned potential's proposal. Each element's binding energies are tied to one measured line, so the functionals' agreement on their size shows little, and it's their changes between members that test them. The runs have a frozen core, and on our test molecules r²SCAN's 2p shifts of Al, Si, P and S were on average 6 to 7% larger than all-electron PySCF's, by up to 0.6 eV, and some metals' were off by as large a share or more. A small shift whose initial- and final-state parts nearly cancel can be off by a larger one. A member with unlike atoms of an element gives the sort that its note names. Unless the quantity names an element, that atom can be of another element from one member to the next, as the one that binds comes first. Outside metals each face has its own zero, its vacuum level, so a change of binding energy between faces includes that of their potentials, and spectra wouldn't show it as it stands. Members can differ in their site and coverage, and their own records have the known errors."], "members": [{"member": "CF₃COOH", "note": "1s of O in C2F3O2, bonded to C, and to Si of the surface; its sort is unchecked against measurements", "r²SCAN": 539.56, "HSE06": 539.57, "PBEsol": 539.51}, {"member": "MeSO₃H", "note": "1s of O in CH3O3S, bonded to S, and to Si of the surface; its sort is unchecked against measurements", "r²SCAN": 539.29, "HSE06": 539.3, "PBEsol": 539.24}], "agreement": {"margin": 0.1, "all methods": {"on_each_member's_sign": {"agree": 2, "disagree": 0}, "on_each_pair's_order": {"agree": 1, "disagree": 0}}, "HSE06 against r²SCAN": {"on_each_member's_sign": {"agree": 2, "disagree": 0}, "on_each_pair's_order": {"agree": 1, "disagree": 0}, "mean_difference": 0.01, "mean_absolute_difference_as_percent_of_the_mean_size": 0.0, "mean_absolute_difference_in_changes_between_members_as_percent_of_their_mean_size": 0.0}, "PBEsol against r²SCAN": {"on_each_member's_sign": {"agree": 2, "disagree": 0}, "on_each_pair's_order": {"agree": 1, "disagree": 0}, "mean_difference": -0.05, "mean_absolute_difference_as_percent_of_the_mean_size": 0.0, "mean_absolute_difference_in_changes_between_members_as_percent_of_their_mean_size": 0.0}}}, {"quantity": "C 1s binding energy from the clean face's vacuum level, in eV", "methods_and_checks": ["Plane-wave PAW DFT in VASP 6.6.1, as the difference of total energies with and without a core hole, corrected on a surface for the hole's periodic images. Each functional takes the same structure, which r²SCAN+rVV10 in our DFT code relaxed, mostly from a learned potential's proposal. Each element's binding energies are tied to one measured line, so the functionals' agreement on their size shows little, and it's their changes between members that test them. The runs have a frozen core, and on our test molecules r²SCAN's 2p shifts of Al, Si, P and S were on average 6 to 7% larger than all-electron PySCF's, by up to 0.6 eV, and some metals' were off by as large a share or more. A small shift whose initial- and final-state parts nearly cancel can be off by a larger one. A member with unlike atoms of an element gives the sort that its note names. Unless the quantity names an element, that atom can be of another element from one member to the next, as the one that binds comes first. Outside metals each face has its own zero, its vacuum level, so a change of binding energy between faces includes that of their potentials, and spectra wouldn't show it as it stands. Members can differ in their site and coverage, and their own records have the known errors."], "members": [{"member": "CF₃COOH", "note": "1s of C in C2F3O2, bonded to 2 O and C; its own record has a doubt; its sort is unchecked against measurements. Its energy was slow to settle, probably as electrons drifted into a level that the hole pulls down, so every functional's value may include some or all of that transfer.", "HSE06": 295.92, "PBEsol": 295.39}, {"member": "EtSH", "note": "1s of C in C2H5S, bonded to 2 H, C and S; its sort is unchecked against measurements", "r²SCAN": 291.26, "HSE06": 291.3, "PBEsol": 291.23}, {"member": "MeSO₃H", "note": "1s of C in CH3O3S, bonded to 3 H and S; its sort is unchecked against measurements", "r²SCAN": 291.78, "HSE06": 291.85, "PBEsol": 291.72}, {"member": "aniline", "note": "1s of C in C6H6N, bonded to N and 2 C; its sort is unchecked against measurements", "r²SCAN": 291.42, "HSE06": 291.52, "PBEsol": 291.44}]}, {"quantity": "shift from the substrate's own line, of a surface atom that the species has changed, in eV", "methods_and_checks": ["Plane-wave PAW DFT in VASP 6.6.1, as the difference of total energies with and without a core hole, corrected on a surface for the hole's periodic images. Each functional takes the same structure, which r²SCAN+rVV10 in our DFT code relaxed, mostly from a learned potential's proposal. Each element's binding energies are tied to one measured line, so the functionals' agreement on their size shows little, and it's their changes between members that test them. The runs have a frozen core, and on our test molecules r²SCAN's 2p shifts of Al, Si, P and S were on average 6 to 7% larger than all-electron PySCF's, by up to 0.6 eV, and some metals' were off by as large a share or more. A small shift whose initial- and final-state parts nearly cancel can be off by a larger one. A member with unlike atoms of an element gives the sort that its note names. Unless the quantity names an element, that atom can be of another element from one member to the next, as the one that binds comes first. Outside metals each face has its own zero, its vacuum level, so a change of binding energy between faces includes that of their potentials, and spectra wouldn't show it as it stands. Members can differ in their site and coverage, and their own records have the known errors."], "members": [{"member": "CF₃COOH", "note": "2p3/2 of surface Si bonded to 3 O, and to O of the species; its sort is unchecked against measurements", "r²SCAN": 0.41, "HSE06": 0.43, "PBEsol": 0.4}, {"member": "EtSH", "note": "2p3/2 of surface Si bonded to 3 O, and to S of the species; its sort is unchecked against measurements", "r²SCAN": -0.29, "HSE06": -0.28, "PBEsol": -0.26}, {"member": "MeSO₃H", "note": "2p3/2 of surface Si bonded to 3 O, and to O of the species; its sort is unchecked against measurements", "r²SCAN": 0.44, "HSE06": 0.45, "PBEsol": 0.43}, {"member": "aniline", "note": "2p3/2 of surface Si bonded to 3 O, and to N of the species; its sort is unchecked against measurements", "r²SCAN": -0.39, "HSE06": -0.4, "PBEsol": -0.36}], "agreement": {"margin": 0.1, "all methods": {"on_each_member's_sign": {"agree": 4, "disagree": 0}, "on_each_pair's_order": {"agree": 4, "disagree": 0, "too_close_to_tell": 2}}, "HSE06 against r²SCAN": {"on_each_member's_sign": {"agree": 4, "disagree": 0}, "on_each_pair's_order": {"agree": 4, "disagree": 0, "too_close_to_tell": 2}, "mean_difference": 0.0075, "mean_absolute_difference_as_percent_of_the_mean_size": 3.3, "mean_absolute_difference_in_changes_between_members_as_percent_of_their_mean_size": 2.8}, "PBEsol against r²SCAN": {"on_each_member's_sign": {"agree": 4, "disagree": 0}, "on_each_pair's_order": {"agree": 4, "disagree": 0, "too_close_to_tell": 2}, "mean_difference": 0.01, "mean_absolute_difference_as_percent_of_the_mean_size": 5.2, "mean_absolute_difference_in_changes_between_members_as_percent_of_their_mean_size": 5.0}}}, {"quantity": "S 2p3/2 binding energy from the clean face's vacuum level, in eV", "methods_and_checks": ["Plane-wave PAW DFT in VASP 6.6.1, as the difference of total energies with and without a core hole, corrected on a surface for the hole's periodic images. Each functional takes the same structure, which r²SCAN+rVV10 in our DFT code relaxed, mostly from a learned potential's proposal. Each element's binding energies are tied to one measured line, so the functionals' agreement on their size shows little, and it's their changes between members that test them. The runs have a frozen core, and on our test molecules r²SCAN's 2p shifts of Al, Si, P and S were on average 6 to 7% larger than all-electron PySCF's, by up to 0.6 eV, and some metals' were off by as large a share or more. A small shift whose initial- and final-state parts nearly cancel can be off by a larger one. A member with unlike atoms of an element gives the sort that its note names. Unless the quantity names an element, that atom can be of another element from one member to the next, as the one that binds comes first. Outside metals each face has its own zero, its vacuum level, so a change of binding energy between faces includes that of their potentials, and spectra wouldn't show it as it stands. Members can differ in their site and coverage, and their own records have the known errors."], "members": [{"member": "EtSH", "note": "2p3/2 of S in C2H5S, bonded to C, and to Si of the surface; its sort is unchecked against measurements", "r²SCAN": 168.51, "HSE06": 168.55, "PBEsol": 168.55}, {"member": "MeSO₃H", "note": "2p3/2 of S in CH3O3S, bonded to 3 O and C; its sort is unchecked against measurements", "r²SCAN": 174.83, "HSE06": 175.04, "PBEsol": 174.46}], "agreement": {"margin": 0.1, "all methods": {"on_each_member's_sign": {"agree": 2, "disagree": 0}, "on_each_pair's_order": {"agree": 1, "disagree": 0}}, "HSE06 against r²SCAN": {"on_each_member's_sign": {"agree": 2, "disagree": 0}, "on_each_pair's_order": {"agree": 1, "disagree": 0}, "mean_difference": 0.125, "mean_absolute_difference_as_percent_of_the_mean_size": 0.1, "mean_absolute_difference_in_changes_between_members_as_percent_of_their_mean_size": 2.7}, "PBEsol against r²SCAN": {"on_each_member's_sign": {"agree": 2, "disagree": 0}, "on_each_pair's_order": {"agree": 1, "disagree": 0}, "mean_difference": -0.165, "mean_absolute_difference_as_percent_of_the_mean_size": 0.1, "mean_absolute_difference_in_changes_between_members_as_percent_of_their_mean_size": 6.5}}}]}